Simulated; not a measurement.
{"formula": "Mn3Al4Cr2O12", "space_group": "C2/m", "property": "orbital make-up of the electronic states", "method": {"name": "r²SCAN+U (U = 1.7 eV on Mn and 1 eV on Cr), with Löwdin's projections of the states", "program": "our DFT code", "known_error": "In our tests on eleven compounds of Cr to Ni, VASP's U, which acts on other orbitals than our DFT code's, gave the d states 1 to 9 points more of the valence edge, in one made the lowest empty state another band's, and moved the d states' centre up by up to 0.4 eV and the anion's p down by up to 0.6 in the five where those were compared, while another choice of orbitals often changes a share by 10 to 60% of itself."}, "notes": ["Our DFT code projects the states on free atoms' orbitals, made orthogonal by Löwdin's method, and our own script averages over energy, so counts and shares are approximate.", "A shell's centre is the mean energy of the middle 80% of its filled states, over all its element's atoms, and its marks are the means around their 10% and 90% points. Its count includes its share of the bonds, so a formally empty shell has one too.", "What a shell has below the lowest energy that is counted, as in the 2s bands of N, O and F, is left out, so its count can be short.", "Energies are from the valence-band top, and states are counted down to −12 eV. A shell may have gaps between its marks, so its centre is a mean and needn't be a level. Weight in a distant band can pull a mark far out, and the centre too.", "The U lowers the filled states of the shell that it acts on and raises the empty ones, so these figures depend on its size.", "The shares of the highest filled and the lowest empty state are means over any states that are degenerate with them. Those within 0.3 eV can differ, since a flatter band nearby can outweigh that state.", "The rest of the states lies in shells that aren't named, such as most elements' outer s, or in no orbital, as between the atoms. Most metals' empty p shells aren't projected on, so their neighbours' counts and shares take in part of that weight.", "The remaining notes are on the crystal's structure and ground state.", "In our tests on oxides, the gap in r²SCAN with a U missed measured ones by 0.5 eV on average, and was about as often too wide as too narrow.", "r²SCAN+U can choose the wrong magnetic order, or give one to a crystal that really has none."], "caution": "The crystal's structure or ground state is in some doubt; see the notes after the results.", "values": {"filled_shells": {"Mn 3d": {"electrons_per_atom": 5.2, "centre_eV": -1.98, "lower_mark_eV": -4.8, "upper_mark_eV": -0.2}, "Al 3p": {"electrons_per_atom": 0.7, "centre_eV": -4.87, "lower_mark_eV": -6.1, "upper_mark_eV": -2.4}, "Cr 3d": {"electrons_per_atom": 4.1, "centre_eV": -2.16, "lower_mark_eV": -5.7, "upper_mark_eV": -0.4}, "O 2p": {"electrons_per_atom": 5.2, "centre_eV": -3.77, "lower_mark_eV": -6.2, "upper_mark_eV": -1.5}}, "shares_within_0.3_eV_of_the_valence_band_top_percent": {"Mn 3d": 43, "O 2p": 40, "Cr 3d": 12, "the rest": 4}, "shares_within_0.3_eV_of_the_conduction_band_bottom_percent": {"Cr 3d": 66, "O 2p": 17, "Mn 3d": 4, "Al 3p": 2, "the rest": 11}, "shares_of_the_highest_filled_state_percent": {"O 2p": 48, "Mn 3d": 47, "Cr 3d": 1, "the rest": 3}, "shares_of_the_lowest_empty_state_percent": {"Cr 3d": 65, "O 2p": 13, "Mn 3d": 4, "Al 3p": 3, "the rest": 15}}, "structure": {"cell": {"a": 19.451, "b": 5.79, "c": 8.305, "beta": 114.32}, "sites": [["Mn", "4i", 0.0836, 0, 0.7129], ["Mn", "4i", 0.2474, 0, 0.6215], ["Mn", "4i", 0.4173, 0, 0.0465], ["Al", "4e", 0.25, 0.25, 0], ["Al", "4i", 0.1666, 0, 0.1642], ["Al", "8j", 0.0849, 0.2495, 0.3316], ["Cr", "2a", 0, 0, 0], ["Cr", "2d", 0, 0.5, 0.5], ["Cr", "4i", 0.3321, 0, 0.3337], ["O", "4i", 0.0135, 0, 0.2525], ["O", "4i", 0.1567, 0, 0.3859], ["O", "4i", 0.1776, 0, 0.9428], ["O", "4i", 0.3208, 0, 0.0826], ["O", "4i", 0.3444, 0, 0.5859], ["O", "4i", 0.4866, 0, 0.728], ["O", "8j", 0.0841, 0.272, 0.5607], ["O", "8j", 0.0864, 0.2208, 0.1029], ["O", "8j", 0.2464, 0.2219, 0.2263]], "relaxed_in": "r²SCAN+U (U = 1.7 eV on Mn and 1 eV on Cr)", "starting_structure": "a guess, made by putting other elements into another crystal's structure, and relaxing or resizing it with learned potentials"}, "ground_state": {"method": "r²SCAN+U", "program": "our DFT code", "energy_above_hull_meV_per_atom": 0, "magnetic_order": "antiferromagnetic"}, "notes_on_the_results": {"notes": ["The remaining notes are on the crystal's structure and ground state.", "In rougher runs, whose k-points may differ, another magnetic order lies only 2.2 meV per Mn or Cr atom above the one that is given, and has a gap in r²SCAN+U that is about 0.5 eV narrower."]}, "run_times": {"this_property": ["Our DFT code, r²SCAN+U single point with density of states (84 atoms, 45 k-points, 280-point k-mesh for the density of states, spin-polarised): 18 min on 16 vCPUs (AMD EPYC)."]}}